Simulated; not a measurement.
{"formula": "C17H12Cl5N4Re", "space_group": "P-1", "property": "orbital make-up of the electronic states", "method": {"name": "r²SCAN+rVV10, with Löwdin's projections of the states", "program": "our DFT code", "known_error": "In our tests on 61 crystals, our DFT code and VASP agreed within 0.05 eV on a centre and 1 point on a share nine times in ten, but another choice of orbitals often changes a share by 10 to 60% of itself, and typically moves a centre by 0.1 eV, or by 0.3 for an early metal's d and 0.7 for a metal's p."}, "notes": ["Our DFT code projects the states on free atoms' orbitals, made orthogonal by Löwdin's method, and our own script averages over energy, so counts and shares are approximate.", "A shell's centre is the mean energy of the middle 80% of its filled states, over all its element's atoms, and its marks are the means around their 10% and 90% points. Its count includes its share of the bonds, so a formally empty shell has one too.", "Energies are from the valence-band top, and states are counted down to −12 eV. A shell may have gaps between its marks, so its centre is a mean and needn't be a level. Weight in a distant band can pull a mark far out, and the centre too.", "The shares of the highest filled and the lowest empty state are means over any states that are degenerate with them. Those within 0.3 eV can differ, since a flatter band nearby can outweigh that state.", "The rest of the states lies in shells that aren't named, such as most elements' outer s, or in no orbital, as between the atoms. Most metals' empty p shells aren't projected on, so their neighbours' counts and shares take in part of that weight.", "These states are calculated without spin–orbit coupling, which would split Re 5d."], "caution": "Some of these results are doubtful; see the notes after them.", "structure": {"cell": {"a": 9.565, "b": 10.708, "c": 11.148, "alpha": 64.75, "beta": 71.3, "gamma": 86.86}, "sites": [["Re", "2i", 0.2245, 0.3489, 0.2588], ["C", "2i", 0.0132, 0.8803, 0.6885], ["C", "2i", 0.0326, 0.731, 0.1636], ["C", "2i", 0.0591, 0.65, 0.7966], ["C", "2i", 0.069, 0.8699, 0.1221], ["C", "2i", 0.1455, 0.9256, 0.6884], ["C", "2i", 0.1435, 0.6475, 0.1362], ["C", "2i", 0.1919, 0.6895, 0.804], ["C", "2i", 0.2163, 0.9248, 0.0508], ["C", "2i", 0.236, 0.8287, 0.7479], ["C", "2i", 0.2725, 0.6068, 0.3924], ["C", "2i", 0.2902, 0.7037, 0.063], ["C", "2i", 0.3178, 0.6995, 0.4318], ["C", "2i", 0.3272, 0.8431, 0.0195], ["C", "2i", 0.3785, 0.5377, 0.3286], ["C", "2i", 0.4262, 0.3481, 0.6514], ["C", "2i", 0.4682, 0.7216, 0.4089], ["C", "2i", 0.4704, 0.4401, 0.6919], ["N", "2i", 0.0183, 0.5142, 0.8404], ["N", "2i", 0.0311, 0.2556, 0.2573], ["N", "2i", 0.1034, 0.504, 0.1811], ["N", "2i", 0.3344, 0.4518, 0.2843], ["H", "2i", -0.0156, 0.9352, 0.1456], ["H", "2i", 0.0611, 0.0479, 0.3548], ["H", "2i", 0.0809, 0.3143, 0.7809], ["H", "2i", 0.1763, 0.036, 0.6411], ["H", "2i", 0.1563, 0.5883, 0.4087], ["H", "2i", 0.2557, 0.609, 0.8535], ["H", "2i", 0.2373, 0.755, 0.4785], ["H", "2i", 0.3402, 0.8623, 0.749], ["H", "2i", 0.3109, 0.3302, 0.6643], ["H", "2i", 0.3758, 0.6406, 0.0363], ["H", "2i", 0.3904, 0.4951, 0.7391], ["H", "2i", 0.4412, 0.8872, 0.9614], ["Cl", "2i", 0.0755, 0.2702, 0.5019], ["Cl", "2i", 0.2614, 0.0978, 0.0021], ["Cl", "2i", 0.3227, 0.1331, 0.3197], ["Cl", "2i", 0.3456, 0.3841, 0.0253], ["Cl", "2i", 0.4735, 0.1661, 0.5392]], "relaxed_in": "r²SCAN+rVV10", "starting_structure": "a measured one from the Crystallography Open Database"}, "values": {"filled_shells": {"Re 5d": {"electrons_per_atom": 4.8, "centre_eV": -3.89, "lower_mark_eV": -8.1, "upper_mark_eV": -0.1}, "C 2p": {"electrons_per_atom": 2.7, "centre_eV": -5.49, "lower_mark_eV": -10.1, "upper_mark_eV": -1.7}, "N 2p": {"electrons_per_atom": 3.4, "centre_eV": -5.56, "lower_mark_eV": -10.0, "upper_mark_eV": -1.9}, "H 1s": {"electrons_per_atom": 0.7, "centre_eV": -6.45, "lower_mark_eV": -10.5, "upper_mark_eV": -3.9}, "Cl 3p": {"electrons_per_atom": 5.3, "centre_eV": -2.97, "lower_mark_eV": -5.6, "upper_mark_eV": -1.4}}, "shares_within_0.3_eV_of_the_valence_band_top_percent": {"Re 5d": 40, "Cl 3p": 26, "N 2p": 18, "C 2p": 14, "the rest": 2}, "shares_within_0.3_eV_of_the_conduction_band_bottom_percent": {"Re 5d": 30, "C 2p": 30, "N 2p": 28, "Cl 3p": 9, "the rest": 2}, "shares_of_the_highest_filled_state_percent": {"Re 5d": 40, "Cl 3p": 27, "C 2p": 16, "N 2p": 15, "the rest": 2}, "shares_of_the_lowest_empty_state_percent": {"Re 5d": 31, "C 2p": 30, "N 2p": 28, "Cl 3p": 8, "the rest": 2}}, "ground_state": {"method": "r²SCAN+rVV10", "program": "our DFT code", "energy_above_hull_meV_per_atom": 301, "magnetic_order": "none"}, "notes_on_the_results": {"notes": ["What a shell has below the lowest energy that is counted, as in the 2s bands of N, O and F, is left out, so its count can be short. That limit may run through a band here, so the marks and centres of C 2p and H 1s may depend on it.", "The remaining notes are on the crystal's structure and ground state.", "Its volume ends 5% smaller than in the measured structure from which it began. The calculation leaves out thermal and zero-point expansion.", "In our tests on crystals of molecules, so narrow a gap in r²SCAN+rVV10 was typically 25 to 40% narrower than HSE06's."]}, "run_times": {"this_property": ["Our DFT code, r²SCAN+rVV10 single point with density of states (78 atoms, 3×3×3 k-mesh, 6×6×6 k-mesh for the density of states): 6.9 min on 16 vCPUs (Intel Xeon)."]}}